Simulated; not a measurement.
{"formula": "SrHg(SeO3)2", "space_group": "R-3", "property": "refractive index and optical absorption", "method": {"name": "r²SCAN by independent particles, moved to HSE06's gap, without excitons, local fields, phonons or spin–orbit coupling", "program": "dft", "known_error": "In our tests on 54 crystals with direct gaps over 1.2 eV, it missed the refractive index measured below the gap by 3% on average, while Abbe numbers were about a quarter too high, and absorption near the edge was often only half the measured."}, "notes": ["Local fields, which are strong in a molecule or a molecular ion, would lower the index most along its bonds, and can halve the birefringence. If p, d or f levels of Hg form a band edge, spin–orbit coupling mixes them, which can brighten a weak or forbidden transition, though not one that parity forbids.", "The onsets share the error of HSE06's gap. In our tests on 150 semiconductors to which it gave 1 to 4 eV, HSE06 missed the measured gap by 0.3 eV on average, and was up to about 1 eV too narrow in ionic ones.", "Coordinates of k are in the reciprocal axes of the conventional cell.", "The remaining notes are on the crystal's structure and ground state.", "The gap in r²SCAN is typically 20 to 30% too narrow, by our tests."], "structure": {"cell": {"a": 5.524, "c": 17.979}, "sites": [["Sr", "3a", 0, 0, 0], ["Hg", "3b", 0, 0, 0.5], ["Se", "6c", 0, 0, 0.2102], ["O", "18f", 0.0309, 0.2938, 0.2509]], "relaxed_in": "r²SCAN", "starting_structure": "a calculated one from the Alexandria database"}, "values": {"refractive_index_at_long_wavelengths": 1.92, "electronic_permittivity": 3.68, "refractive_index_at_589_nm": 1.96, "refractive_index_at_589_nm_by_polarisation": {"across c": 2.02, "along c": 1.85}, "birefringence_at_long_wavelengths": 0.157, "birefringence_at_589_nm": 0.17, "abbe_number": 28, "onset_of_direct_absorption_at_1_per_μm_eV": 3.92, "onset_above_band_gap_eV": 0.33, "onset_of_direct_absorption_at_10_per_μm_eV": 4.48, "direct_absorption_at_589_nm_per_μm": 0, "efficiency_of_an_ideal_solar_cell_0.5_μm_thick_by_direct_absorption_percent": 0.1}, "ground_state": {"method": "r²SCAN", "program": "dft", "energy_above_hull_meV_per_atom": 75, "magnetic_order": "none"}, "notes_on_the_results": {"notes": ["Every transition is moved up by 1.02 eV, which makes the least direct gap 3.82 eV, as in HSE06. The band gap in HSE06 is 3.59 eV, and without phonons nothing is absorbed between the two.", "The transition across r²SCAN's least direct gap, at the zone-boundary point k = (0, 0, 1.5), is forbidden or nearly so: its Kane energy 2|p|²/m is under 0.01 eV. The first transition at that point whose mean Kane energy is 1 eV or more lies 1.71 eV higher.", "The polarisations' onsets lie close together: their spread, from where one reaches 1 per μm to where all do, is 0.06 eV.", "Up to 11 eV, the mean ε₂, smoothed by 0.1 eV, has 5 peaks, of which the lowest in energy and the most prominent are 0.80 at 4.5 eV, 4.0 at 5.7 eV, 4.0 at 6.9 eV and 3.7 at 9.5 eV."]}, "run_times": {"this_property": ["HSE06 single point (10 atoms, 4×4×4 k-mesh): 14 s on 16 vCPUs (Intel Xeon).", "r²SCAN single point with independent-particle optics (10 atoms, 100 k-points, 88 bands, k·p interpolation between the k-points): 60 s on 4 vCPUs (Intel Xeon).", "r²SCAN single point with independent-particle optics (10 atoms, 100 k-points, 1 k-point for the optics, 23 empty bands): 10 s on 4 vCPUs (Intel Xeon).", "Together these used 8.4 vCPU-minutes."]}}